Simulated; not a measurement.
{"formula": "Ru2ZnB2", "space_group": "Cmmm", "property": "relaxed structure and formation energy", "method": {"name": "r²SCAN", "program": "dft", "known_error": "On alloys and other crystals with few anions or none in our tests, it missed measured formation enthalpies by 0.05 eV per atom and volumes by 1.5% on average. Its competing phases and elements may have used any of our builds. Put on one zero, their energies agreed within 0.13 meV per atom in nine of ten, but about one magnetic run in fifty ended in another state."}, "notes": ["A learned potential took the relaxation's first steps, and DFT finished it. No distortion of lower symmetry was looked for, except any that an order of spins or orbitals brings, so the crystal may be unstable against one.", "The hull is built from a list of measured and predicted phases of these elements, in the same method. Most of those were relaxed by a learned potential and then loosely by DFT, which in a few left the potential's cell as it was.", "In our tests the cohesive energies of 22 transition metals missed by 0.4 eV per atom on average, and a compound carries its elements' errors in proportion.", "The states at the Fermi level are averaged over about 0.1 eV.", "The formation energy is relative to hcp Ru, hcp Zn and α-rhombohedral B.", "Our list of phases has no other structure of this formula, so none was compared."], "values": {"formation_energy_eV_per_atom": -0.217, "energy_above_hull_meV_per_atom": 93, "cohesive_energy_eV_per_atom": 5.51, "band_gap_eV": 0.0, "states_at_fermi_level_per_eV_per_atom": 0.36, "unenhanced_sommerfeld_coefficient_mJ_per_K2_per_mol_of_atoms": 0.84, "density_g_per_cm3": 9.16, "volume_Å3_per_atom": 10.49, "magnetic_order": "none", "dimensions_of_bonding": 3, "is_polar": false, "nearest_neighbours_Å": {"B–B": 1.81, "Ru–B": 2.2, "Zn–B": 2.6}, "neighbours": {"Ru": "6 B (4 at 2.20 and 2 at 2.33 Å), 4 Zn at 2.73 Å and 6 Ru (2 at 2.85, 2 at 2.95 and 2 at 3.02 Å)", "Zn": "2 B at 2.60 Å, 8 Ru at 2.73 Å and 4 Zn (2 at 2.85 and 2 at 2.95 Å)", "B": "2 B at 1.81 Å (109° apart), 6 Ru (4 at 2.20 and 2 at 2.33 Å) and 1 Zn at 2.60 Å"}, "lowest_mixture_of_other_formulas": [{"formula": "RuB", "space_group": "P-6m2", "share_of_atoms": 0.6, "formation_energy_eV_per_atom": -0.356, "structure_is_by_analogy": true}, {"formula": "RuZn6", "space_group": "Fm-3m", "share_of_atoms": 0.233, "formation_energy_eV_per_atom": -0.162, "structure_is_from": "OQMD"}, {"formula": "Ru2B3", "space_group": "P6_3/mmc", "share_of_atoms": 0.167, "formation_energy_eV_per_atom": -0.357, "structure_is_from": "the Materials Project"}], "energy_above_that_mixture_meV_per_atom": 93}, "structure": {"cell": {"a": 2.954, "b": 12.475, "c": 2.846}, "sites": [["Ru", "4i", 0, 0.1443, 0], ["Zn", "2c", 0.5, 0, 0.5], ["B", "4j", 0, 0.2919, 0.5]], "relaxed_in": "r²SCAN", "before_relaxation": {"source": "a calculated one from the Alexandria database", "space_group": "Cmmm", "cell": {"a": 2.961, "b": 12.795, "c": 2.858}, "sites": [["Ru", "4i", 0, 0.1458, 0], ["Zn", "2c", 0.5, 0, 0.5], ["B", "4j", 0, 0.2908, 0.5]]}}, "notes_on_the_results": {"notes": ["No lower state came from starting with parallel or opposed spins."]}, "run_times": {"relaxation_and_ground_state": ["The learned potential PET-MAD, first guess at the structure, which DFT may not use (5 atoms): 14 s on 4 vCPUs (AMD EPYC).", "r²SCAN single point, 10 runs: from 5 s (5 atoms, 576 k-points, light settings) to 20 s (10 atoms, 288 k-points, spin-polarised, light settings) on 4 vCPUs (Intel Xeon), summing to 1.7 min.", "r²SCAN single point, 2 runs (10 atoms, 288 k-points, spin-polarised, light settings): 8 s each on 16 vCPUs (Intel Xeon).", "r²SCAN relaxation (5 atoms, 720 k-points, 7 steps): 18 s on 4 vCPUs (Intel Xeon).", "r²SCAN relaxation (5 atoms, 1,600 k-points, 6 steps): 10 s on 16 vCPUs (Intel Xeon).", "r²SCAN single point with band energies (5 atoms, 880 k-points, bands at 643 k-points): 18 s on 4 vCPUs (Intel Xeon).", "Together these used 17 vCPU-minutes."]}}